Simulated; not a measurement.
{"formula": "C22H34MnN6O12", "space_group": "P-1", "property": "band gap and magnetic moments under pressure", "method": {"name": "r²SCAN+rVV10, from cells of slightly less and more volume with the shape and atoms relaxed, at 0 K", "program": "dft", "known_error": "In our tests of r²SCAN on nine mostly stiff crystals without moments, the gap's dE/d ln V was on average 1.0 eV from the measured one and its dE/dP 7 meV per GPa, though a soft crystal's error per GPa can be many times that, and those tests say nothing of a magnet's slopes."}, "notes": ["Its molecules, chains or layers are only weakly bound to one another, so the modulus, and any slope per GPa, is rough.", "The remaining notes are on the crystal's structure and ground state.", "Without a U, the gap in r²SCAN+rVV10 of a compound with moments on an open d shell can be several times too narrow.", "r²SCAN+rVV10 can choose the wrong magnetic order, or give one to a crystal that really has none."], "caution": "The crystal's structure or ground state is in some doubt; see the notes after the results.", "values": {"gap_slope_with_pressure_meV_per_GPa": -206, "gap_slope_with_log_volume_eV": 4.26, "least_direct_gap_slope_with_log_volume_eV": 4.3, "log_moment_slope_with_log_volume": -0.01, "hydrostatic_bulk_modulus_GPa": 20.6}, "structure": {"cell": {"a": 6.996, "b": 8.745, "c": 11.54, "alpha": 96.37, "beta": 99.88, "gamma": 109.28}, "sites": [["N", "2i", 0.0788, 0.2668, 0.0516], ["N", "2i", 0.1215, 0.5047, 0.1592], ["N", "2i", 0.4707, 0.7024, 0.4511], ["H", "2i", 0.0503, 0.3545, 0.7897], ["H", "2i", 0.0425, 0.5353, 0.6403], ["H", "2i", 0.1101, 0.7173, 0.8226], ["H", "2i", 0.0643, 0.6745, 0.4243], ["H", "2i", 0.1886, 0.1838, 0.3786], ["H", "2i", 0.2224, 0.7417, 0.2516], ["H", "2i", 0.2694, 0.5102, 0.5101], ["H", "2i", 0.3108, 0.3625, 0.9518], ["H", "2i", 0.3189, 0.4616, 0.3678], ["H", "2i", 0.2916, 0.0094, 0.271], ["H", "2i", 0.3625, 0.6614, 0.0886], ["H", "2i", 0.3709, 0.0577, 0.9583], ["H", "2i", 0.4256, 0.5859, 0.7611], ["H", "2i", 0.4255, 0.1544, 0.0901], ["H", "2i", 0.464, 0.7642, 0.7326], ["H", "2i", 0.4889, 1.0046, 0.7235], ["H", "2i", 0.4873, 0.7943, 0.5187], ["Mn", "1a", 0, 0, 0], ["C", "2i", 0.0157, 0.3406, 0.1358], ["C", "2i", 0.0764, 0.0261, 0.6242], ["C", "2i", 0.0904, 0.578, 0.3673], ["C", "2i", 0.1073, 0.1018, 0.4323], ["C", "2i", 0.0938, 0.6268, 0.2451], ["C", "2i", 0.1449, 0.0442, 0.7571], ["C", "2i", 0.1863, 0.1288, 0.5549], ["C", "2i", 0.2311, 0.3892, 0.0193], ["C", "2i", 0.2586, 0.5376, 0.0851], ["C", "2i", 0.2879, 0.5536, 0.426], ["C", "2i", 0.3756, 0.2771, 0.6081], ["O", "2i", -0.0019, 0.9713, 0.1861], ["O", "2i", 0.331, 0.0673, 0.8018], ["O", "2i", 0.3356, 0.0505, 0.0368], ["O", "2i", 0.3791, 0.3758, 0.6945], ["O", "2i", 0.4103, 0.6904, 0.7867], ["O", "2i", 0.432, 0.0469, 0.3203]], "relaxed_in": "r²SCAN+rVV10", "starting_structure": "a measured one from the Crystallography Open Database"}, "ground_state": {"method": "r²SCAN+rVV10", "program": "dft", "energy_above_hull_meV_per_atom": 138, "band_gap_eV": 1.13, "magnetic_order": "ferromagnetic", "kind_of_order_is_decided_in_this_method": false}, "notes_on_the_results": {"notes": ["With 2% less and more volume (steps of 0.02 in ln V), and the shape and atoms relaxed, in the same magnetic order, the pressure changes by +0.45 and −0.38 GPa, which is a bulk modulus of 20.6 GPa. Each 1% of volume changes a by 0.39%, b by 0.55% and c by 0.16%, and the angles too.", "The r²SCAN+rVV10 gap changes by −89 meV when squeezed and by +82 meV when stretched, so dE/d ln V is 4.26 eV and dE/dP is −206.5 meV per GPa.", "The least direct gap changes by −90 meV when squeezed and by +83 meV when stretched, so its dE/d ln V is 4.30 eV and its dE/dP is −208.5 meV per GPa.", "The integral of the spin density's size, which is 0.07 μB per atom, changes by +0.01% when squeezed and by −0.01% when stretched, so d ln m/d ln V is −0.01. The net moment doesn't change.", "The remaining notes are on the crystal's structure and ground state.", "Its volume ends 7% smaller than in the measured structure from which it began. The calculation leaves out thermal and zero-point expansion.", "The magnetic order is undecided, since the lowest states are too close to rank with confidence.", "The gap depends on the order: in r²SCAN+rVV10 and on the same k-points, another state, with opposed spins and no net moment, has a gap that is 0.06 eV wider."]}, "run_times": {"this_property": ["r²SCAN+rVV10 relaxation in a fixed cell, 11 runs (75 atoms, 72 k-points, spin-polarised): from 79 s (5 steps) to 5.2 min (10 steps) on 16 vCPUs, summing to 37 min.", "r²SCAN+rVV10 single point with band energies, 3 runs (75 atoms, 72 k-points, spin-polarised): from 66 s to 73 s (both of those: bands at 38 k-points) on 16 vCPUs (AMD EPYC), summing to 3.4 min.", "Together these used 11 vCPU-hours."]}}